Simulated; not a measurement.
{"formula": "TeSe", "space_group": "P1", "property": "point defect", "of": {"defect": "Se vacancy", "site": ["Se", "1a", 0.504, 0.23, 0.6816]}, "method": {"name": "r²SCAN+rVV10 supercell at one k-point, searched from several starting structures in PBEsol, corrected for its size, and set against HSE06's band edges", "program": "VASP 6.6.1, with our DFT code for the band edges and the permittivity, and pydefect 0.10.1 for the correction", "known_error": "Seven anion vacancies' levels were 0.6 eV from measured ones on average; formation energies were 0.5 eV off for Schottky and Frenkel pairs, nearly all in halides, and a like calculation of neutral oxygen vacancies was 0.8 eV off."}, "notes": ["Charges from +2 to −2 were calculated, in a supercell of 48 atoms whose images lie 11.5 Å apart. There, at one mean-value k-point, away from Γ, VASP relaxed 17 defect structures with PBEsol, and then, with r²SCAN+rVV10, the best at each charge that the defect held. A relaxation stops, often at its first step in the second functional, once it is predicted to gain under 4 meV more in the first or 8 meV in the second, and that gain is counted. One that runs out of steps may have up to 50 meV left. The size correction (after Kumagai and Oba) uses a static permittivity of 19 to 31 by axis. Of three sites it is on the one that is lowest at a charge of 0, by 0.32 and 0.34 eV in PBEsol. Its other charges were started only there, and on another site its levels may differ.", "The remaining notes are on the crystal's structure and ground state.", "Without spin–orbit coupling, a narrow gap in r²SCAN+rVV10 of a compound of Sb, Te, Hg or Tl can be too wide as well as too narrow.", "With spin–orbit coupling a gap in r²SCAN+rVV10 is usually too narrow, so it needn't be nearer the real one than the gap without."], "caution": "Some of these results are doubtful; see the notes after them.", "values": {"host_band_gap_eV": 1.02, "stable_charges": [2, 0, -1, -2], "further_charges_may_be_stable": true, "transition_levels": [{"charges": "+2/0", "above_valence_band_eV": 0.31, "below_conduction_band_eV": 0.7}, {"charges": "0/-1", "above_valence_band_eV": 0.39, "below_conduction_band_eV": 0.62}, {"charges": "-1/-2", "above_valence_band_eV": 0.59, "below_conduction_band_eV": 0.42}], "formation_energy_with_fermi_level_at_valence_band_top_eV": {"+2": 0.51, "+1": 0.83, "0": 1.13, "-1": 1.53, "-2": 2.12}, "formation_energy_with_fermi_level_in_mid_gap_eV": 1.02, "growth_for_these_energies": {"favours_the_defect": "most", "chemical_potentials_from_elements_at_0_K_eV": {"Se": -0.01}, "in_equilibrium_with": ["solid Te₂Se from our own calculations", "solid TeSe₂ from the Materials Project"]}, "unpaired_electrons": {"+2": 0, "0": 0, "-1": 1, "-2": 0}, "capture_of_a_carrier": {"charge_before": -2, "captures": "hole", "zero_phonon_line_eV": 0.59, "relaxation_energy_eV": 0.09, "mean_phonon_energy_meV": 13, "huang_rhys_factor": 7.1, "classical_barrier_to_nonradiative_capture_eV": 0.71, "emission_peak_if_radiative_eV": 0.5, "emission_width_at_300_K_eV": 0.16}}, "structure": {"cell": {"a": 4.314, "b": 4.361, "c": 10.986, "alpha": 89.07, "beta": 89.46, "gamma": 61.12}, "sites": [["Te", "1a", 0, 0, 0], ["Te", "1a", 0.0043, 0.9924, 0.5149], ["Te", "1a", 0.7362, 0.7229, 0.336], ["Se", "1a", 0.5047, 0.2229, 0.1666], ["Se", "1a", 0.504, 0.23, 0.6816], ["Se", "1a", 0.7339, 0.7725, 0.8357]], "relaxed_in": "r²SCAN+rVV10", "starting_structure": "a calculated one from the Materials Project"}, "ground_state": {"method": "r²SCAN+rVV10", "program": "our DFT code", "energy_above_hull_meV_per_atom": 2, "magnetic_order": "none"}, "notes_on_the_results": {"notes": ["Aligned by the mean electrostatic potential, HSE06's valence-band top lies 0.19 eV below r²SCAN+rVV10's, and its conduction-band bottom 0.20 eV above r²SCAN+rVV10's, whose gap is 0.63 eV with the supercell's settings. These values leave out spin–orbit coupling, which narrows the ground state's gap by 0.14 eV. Unless it is said below, a deep level stays put while those edges move, so its depth changes by that edge's shift.", "The level (+2/0) takes more than one electron at once, but there the charge +1 lies 0.00 eV higher, so near that a negative U isn't shown.", "At a charge of 0, its nearest Se (at first 2.42 Å away) moves about 0.7 Å outwards, and its nearest Te (at first 2.63 Å away) moves about 0.4 Å inwards. At a charge of −1, with one unpaired electron and 53% of the atoms' spin on one Se and one Te, its nearest Se (at first 2.42 Å away) moves by under 0.05 Å on average, and its nearest Te (at first 2.63 Å away) moves about 0.35 Å inwards. At a charge of +2, its nearest Se (at first 2.42 Å away) moves about 0.8 Å outwards, and its nearest Te (at first 2.63 Å away) moves about 0.5 Å outwards. At a charge of −2, its nearest Se (at first 2.42 Å away) moves about 0.25 Å inwards, and its nearest Te (at first 2.63 Å away) moves about 0.3 Å inwards.", "These energies put the crystal 2 meV per atom above its competing phases of other formulas, which is within the functional's error, so it is taken as level with them, which narrows the chemical potentials' range or fixes them.", "At a charge of −2 the defect can capture a hole from the valence-band top, which frees 0.59 eV. The atoms then move, by 3.5 amu^½ Å in mass-weighted distance, and give 0.09 eV to phonons, so the emission peaks at 0.50 eV. By the forces that set off that motion, the phonons' mean energy is 13 meV, and so the Huang–Rhys factor is 7.1. That makes the band 0.08 eV wide at half its height in the cold, and 0.16 eV at 300 K. The two states' parabolas cross 0.71 eV up, which is the classical barrier to capture without light. Any error in HSE06's gap passes into these energies. Stiff modes rule the phonons' mean energy, so the Huang–Rhys factor is a lower bound. In our tests in GaN, this method's emission peaks were 0.15 to 0.9 eV too low.", "The charge −1 is stable by only 0.10 eV, which is within this method's error, so it may not be stable at all."]}, "run_times": {"this_property": ["Our DFT code, r²SCAN single point, 2 runs (6 atoms): 10 s (50 k-points) and 26 s (252 k-points) on 4 vCPUs (Intel Xeon).", "Our DFT code, r²SCAN single point with band energies, 5 runs (6 atoms): from 14 s (140 k-points, bands at 15 k-points) to 56 s (140 k-points, bands at 370 k-points) on 4 vCPUs, summing to 2.3 min.", "Our DFT code, r²SCAN single point with band energies (6 atoms, 140 k-points, bands at 15 k-points): 5 s on 16 vCPUs (AMD EPYC).", "Our DFT code, HSE06 single point with band energies (6 atoms, 96 k-points, bands at 7 k-points): 4.0 min on 16 vCPUs (AMD EPYC).", "Our DFT code, r²SCAN DFPT Γ-point phonons, permittivity and Born charges with their ground state (6 atoms, 252 k-points, further k-points of its own for the field's response): 3.2 min on 16 vCPUs (AMD EPYC).", "pydefect, finite-size charge corrections, 18 runs: 2 to 3 s each on 4 vCPUs, summing to 40 s.", "Its runs, timed or not, include those on the perfect crystal, and any on an element, but not those behind its hull of competing phases."]}}